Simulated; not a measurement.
{"formula": "Zr4Os2C", "space_group": "Fd-3m", "property": "electric field gradients and quadrupole couplings", "method": {"name": "r²SCAN", "program": "dft", "known_error": "These runs use's own PAW data, which differ from the ground state's."}, "notes": ["The gradients are for atoms at rest. Vzz is the tensor's principal value of largest size. A coupling is the size of eQVzz/h, for the isotope's tabulated quadrupole moment Q (Stone, IAEA, INDC(NDS)-0833, 2021). A site's number counts its element's sites in the structure's order.", "Spin–orbit coupling is left out, which can move the gradients at and beside Os. In our tests it moved some heavy elements' by next to nothing, and Bi's in Bi₂Se₃ by over half.", "We haven't compared a gradient at Os with measurement, so the known error doesn't cover it."], "caution": "Some of these results are doubtful; see the notes after them.", "values": {"sites": {"Zr1": {"Vzz_1e21_V_per_m2": null}, "Zr2": {"Vzz_1e21_V_per_m2": -9.81, "asymmetry": 0.96, "isotope": "91Zr", "quadrupole_coupling_size_MHz": 41.8, "highest_NQR_line_MHz": 11.1}, "Os": {"Vzz_1e21_V_per_m2": -6.93, "asymmetry": 0.0, "Vzz_axis": "along ⟨111⟩", "isotope": "189Os", "quadrupole_coupling_size_MHz": 144, "highest_NQR_line_MHz": 72.0}, "C": {"Vzz_1e21_V_per_m2": 0.46, "asymmetry": 0.0}}}, "structure": {"origin_choice": 2, "cell": {"a": 12.46}, "sites": [["Zr", "16c", 0, 0, 0], ["Zr", "48f", 0.4379, 0.125, 0.125], ["Os", "32e", 0.209, 0.209, 0.209], ["C", "16d", 0.5, 0.5, 0.5]], "relaxed_in": "r²SCAN", "starting_structure": "a calculated one from the Materials Project"}, "ground_state": {"method": "r²SCAN", "program": "dft", "energy_above_hull_meV_per_atom": 97, "magnetic_order": "none"}, "notes_on_the_results": {"notes": ["In 10²¹ V/m², Vzz comes out as +0.33 (asymmetry 0.00) at Zr1. That isn't given as a value, since it changes much with the k-points.", "Among the atoms of Os, Vzz lies along 4 different directions.", "By Löwdin's projections in the DFT code, Os's d orbitals hold 7.07 electrons, and dxy + dx²−y² − (dxz + dyz)/2 − dz² is +0.07, with z along the axis of Vzz. These counts move charge from anions to cations, so they compare only between sites with like neighbours, and to about 0.03 electron. A positive imbalance makes Vzz more positive, but uneven p orbitals, which aren't counted, often outweigh it.", "At Zr2 and C, a coarser mesh of k-points may change the gradient by up to a quarter, or by 0.04 × 10²¹ V/m² where it is small.", "Where the asymmetry is near 1, Vzz's sign and axis say little."]}, "run_times": {"this_property": ["r²SCAN single point with electric field gradients (28 atoms, 6×6×6 k-mesh): 89 s on 4 vCPUs (Intel Xeon).", "r²SCAN single point with electric field gradients on a coarser k-mesh as a check (28 atoms, 5×5×5 k-mesh): 30 s on 4 vCPUs (Intel Xeon).", "r²SCAN single point (28 atoms, 6×6×6 k-mesh): 17 s on 16 vCPUs (AMD EPYC).", "Together these used 12 vCPU-minutes."]}}